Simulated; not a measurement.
{"material": "amorphous B₀.₆Hf₀.₄O₁.₇ on GaN", "family": "amorphous insulators on GaN and silicon carbide", "design": {"channel": "GaN", "host": "B", "guest": "Hf", "share": 0.4, "nitrogen": 0}, "what": "one cell of amorphous B₀.₆Hf₀.₄O₁.₇", "formula": "Hf17B26O73", "method": "Quenched from the melt with the learned potential PET-MAD, which also gave the vibrations, and relaxed with its cell in r²SCAN (our DFT code). The gap with vibrations is from one snapshot, so its difference from the gap at rest is noisy. A gap is at Γ. It passes over one filled level for every 20 anions, and up to as many empty ones that are spread over fewer than ten atoms. The optical permittivity is from r²SCAN in VASP.", "check_against_measurements": {"summary": "Barriers for holes were compared with 18 photoemission values from three groups, mostly of simple oxides on GaN. A change of insulator within one group's values was 0.63 eV off, against 1.03 eV for predicting no change, but among the metal oxides alone it was hardly better than predicting no change. Barriers for electrons failed the same check (1.6 eV off, no better than no change), and oxynitrides, the interface's own dipole and the other properties are unchecked.", "properties": {"barrier for holes": {"bar": "missed, with an error in a change of 0.63 eV, where 0.5 was allowed and predicting no change gives 1.03", "least_change_taken_as_resolved": "0.65 eV"}}, "failed": {"barrier for electrons": "an error in a change of 1.63 eV, against a bar of 0.50 and 1.60 for predicting no change"}}, "known_limit": "Against 12 measured cases on GaN and SiC, ten of this method's conduction edges were within about 0.8 eV, as often high as low. MgO's was about 3 eV too low, and that of an oxide of Al and Ti 1.5 eV too high. So a change in the barrier for electrons between insulators was no better than predicting none.", "caveats": ["By our own rule, a cell is partly crystallised if its cations' strongest Bragg peak is over half a perfect crystal's. Glassy ones have 0.15 to 0.4 of it, and some lie between.", "The hybrid's gaps of these glasses can miss those of real films by about 2 eV either way. Silica's is 9.9 eV against a measured 8.9 (Afanas'ev and Stesmans, 2000), and MgO's barriers on GaN are 2.3 eV for holes and 0.1 for electrons, against a measured 1.2 and 2.8 (Supardan and colleagues, 2019)."], "quench_ps": 14.1, "partly_crystallised": false, "density_g_cm3": 4.826, "optical_permittivity_zz": 2.845, "gap_ev": {"r2scan": 5.18, "hse06": 6.364, "dielectric_dependent_pbe0": 8.173, "dielectric_dependent_pbe0_with_vibrations": 7.931}, "cations": {"B": {"anions_around": 3.038, "median_bond_angstrom": 1.372}, "Hf": {"anions_around": 6.353, "median_bond_angstrom": 2.122}}, "largest_force_left_ev_angstrom": 0.044, "structure_from_learned_potential": {"lattice_angstrom": [[11.704, 0.0, 0.0], [0.0, 11.704, 0.0], [0.0, 0.0, 11.704]], "sites_fractional": [["O", 0.4102, 0.1815, 0.256], ["O", 0.123, 0.5272, 0.4101], ["O", 0.4331, 0.0241, 0.7588], ["O", 0.9608, 0.122, 0.6659], ["B", 0.4705, 0.1802, 0.5608], ["O", 0.1292, 0.9075, 0.0042], ["O", 0.1845, 0.7517, 0.8914], ["B", 0.6156, 0.0686, 0.4436], ["Hf", 0.0912, 0.236, 0.0587], ["B", 0.3664, 0.9401, 0.7152], ["O", 0.1639, 0.3857, 0.7646], ["B", 0.2899, 0.1902, 0.2777], ["B", 0.1477, 0.6377, 0.6467], ["O", 0.9453, 0.5076, 0.0524], ["B", 0.0209, 0.7845, 0.7194], ["O", 0.8219, 0.4868, 0.2001], ["B", 0.9416, 0.4457, 0.1601], ["Hf", 0.7431, 0.6141, 0.0725], ["B", 0.1029, 0.4802, 0.515], ["B", 0.1136, 0.7885, 0.9694], ["O", 0.0747, 0.5567, 0.6012], ["O", 0.5988, 0.7108, 0.0162], ["O", 0.0165, 0.2161, 0.9078], ["O", 0.7477, 0.8694, 0.3042], ["B", 0.8716, 0.1101, 0.5879], ["Hf", 0.2581, 0.3198, 0.6279], ["O", 0.727, 0.353, 0.5389], ["O", 0.6001, 0.5189, 0.1318], ["O", 0.8721, 0.0473, 0.4919], ["O", 0.307, 0.5485, 0.935], ["O", 0.0268, 0.7347, 0.0216], ["B", 0.1144, 0.5099, 0.2956], ["O", 0.706, 0.5137, 0.3695], ["Hf", 0.6656, 0.5048, 0.5553], ["Hf", 0.286, 0.0047, 0.462], ["O", 0.9438, 0.3189, 0.1369], ["Hf", 0.328, 0.689, 0.821], ["Hf", 0.3971, 0.2294, 0.0848], ["O", 0.1564, 0.1884, 0.6848], ["O", 0.6179, 0.9611, 0.4861], ["O", 0.3807, 0.8302, 0.7471], ["O", 0.4118, 0.384, 0.0288], ["O", 0.9732, 0.4512, 0.8569], ["O", 0.998, 0.9407, 0.3355], ["O", 0.9544, 0.9069, 0.1045], ["B", 0.0934, 0.9414, 0.3977], ["Hf", 0.477, 0.1825, 0.7988], ["O", 0.2071, 0.5403, 0.2273], ["O", 0.5097, 0.4005, 0.3181], ["O", 0.0033, 0.8968, 0.7341], ["O", 0.1929, 0.0097, 0.8388], ["O", 0.2432, 0.1413, 0.3669], ["Hf", 0.2643, 0.3897, 0.9037], ["B", 0.4352, 0.9856, 0.9808], ["O", 0.4577, 0.1028, 0.9765], ["O", 0.1117, 0.7499, 0.6512], ["Hf", 0.7756, 0.2526, 0.1341], ["O", 0.6849, 0.1096, 0.3625], ["O", 0.541, 0.2072, 0.6452], ["O", 0.5909, 0.4511, 0.9054], ["O", 0.7807, 0.5927, 0.6313], ["B", 0.556, 0.504, 0.8017], ["B", 0.0098, 0.4601, 0.9673], ["O", 0.3519, 0.4357, 0.5327], ["B", 0.7908, 0.2937, 0.6156], ["O", 0.576, 0.788, 0.3857], ["O", 0.7776, 0.1777, 0.6098], ["O", 0.3989, 0.5925, 0.1804], ["O", 0.2392, 0.2446, 0.1871], ["O", 0.7731, 0.5965, 0.9073], ["O", 0.7442, 0.3432, 0.9906], ["O", 0.7383, 0.3286, 0.2889], ["O", 0.5888, 0.4654, 0.7011], ["O", 0.5938, 0.2281, 0.1436], ["B", 0.7583, 0.4454, 0.2918], ["B", 0.3143, 0.5658, 0.2584], ["B", 0.6518, 0.3452, 0.9229], ["Hf", 0.8419, 0.0059, 0.3273], ["O", 0.868, 0.3475, 0.688], ["O", 0.8468, 0.7386, 0.1116], ["B", 0.0481, 0.9674, 0.0765], ["Hf", 0.5429, 0.5687, 0.2931], ["O", 0.4871, 0.5947, 0.8253], ["B", 0.4034, 0.5142, 0.4701], ["O", 0.1124, 0.4082, 0.999], ["B", 0.222, 0.9653, 0.9358], ["O", 0.355, 0.1831, 0.5622], ["O", 0.4271, 0.9143, 0.4405], ["O", 0.3602, 0.5689, 0.3685], ["B", 0.512, 0.7876, 0.9964], ["Hf", 0.8667, 0.5672, 0.7749], ["O", 0.5207, 0.1433, 0.457], ["B", 0.669, 0.7867, 0.3075], ["O", 0.5209, 0.9063, 0.9929], ["O", 0.1066, 0.9953, 0.5066], ["O", 0.4097, 0.7331, 0.9823], ["O", 0.253, 0.2308, 0.9797], ["O", 0.073, 0.0738, 0.1029], ["O", 0.0185, 0.47, 0.2491], ["O", 0.513, 0.5593, 0.4834], ["Hf", 0.1096, 0.0185, 0.6812], ["O", 0.9567, 0.7034, 0.7729], ["O", 0.2509, 0.6094, 0.6905], ["O", 0.83, 0.1062, 0.1872], ["B", 0.9409, 0.7916, 0.0802], ["Hf", 0.5699, 0.2491, 0.3085], ["B", 0.5372, 0.8856, 0.4402], ["O", 0.1165, 0.3677, 0.5382], ["O", 0.1972, 0.9025, 0.3601], ["O", 0.2809, 0.9668, 0.6344], ["Hf", 0.4705, 0.5602, 0.0136], ["O", 0.3682, 0.3115, 0.7793], ["O", 0.61, 0.2509, 0.8732], ["O", 0.662, 0.6934, 0.2386], ["O", 0.3226, 0.9537, 0.9913], ["Hf", 0.0185, 0.2816, 0.7549]]}, "structure_after_r2scan": {"lattice_angstrom": [[11.223, 0.283, -0.569], [0.283, 12.092, 0.127], [-0.569, 0.127, 11.405]], "sites_fractional": [["O", 0.4168, 0.2071, 0.2743], ["O", 0.1241, 0.5444, 0.3915], ["O", 0.4327, 0.9972, 0.8128], ["O", 0.9759, 0.1387, 0.6302], ["B", 0.46, 0.1781, 0.5756], ["O", 0.1052, 0.9232, 0.9613], ["O", 0.184, 0.7677, 0.8732], ["B", 0.6115, 0.0484, 0.4563], ["Hf", 0.0909, 0.239, 0.0285], ["B", 0.3873, 0.9351, 0.7252], ["O", 0.1445, 0.4105, 0.7422], ["B", 0.3039, 0.1637, 0.2617], ["B", 0.0909, 0.6484, 0.6359], ["O", 0.9386, 0.5004, 0.0643], ["B", 0.9876, 0.8221, 0.7309], ["O", 0.8528, 0.462, 0.2299], ["B", 0.9586, 0.4202, 0.1662], ["Hf", 0.7674, 0.6116, 0.0962], ["B", 0.0875, 0.4973, 0.4909], ["B", 0.1164, 0.8016, 0.9532], ["O", 0.0403, 0.5689, 0.5669], ["O", 0.6025, 0.7054, 0.048], ["O", 0.0181, 0.2497, 0.8607], ["O", 0.731, 0.8651, 0.2789], ["B", 0.8717, 0.0993, 0.5738], ["Hf", 0.2732, 0.354, 0.6117], ["O", 0.6526, 0.3107, 0.5244], ["O", 0.6228, 0.5125, 0.1413], ["O", 0.8729, 0.0219, 0.4942], ["O", 0.3058, 0.5601, 0.9125], ["O", 0.053, 0.7458, 0.0271], ["B", 0.1372, 0.5049, 0.2831], ["O", 0.7433, 0.4878, 0.3989], ["Hf", 0.7, 0.479, 0.5816], ["Hf", 0.2983, 0.9588, 0.4475], ["O", 0.949, 0.3055, 0.1244], ["Hf", 0.3264, 0.6955, 0.8013], ["Hf", 0.4203, 0.2445, 0.0925], ["O", 0.1844, 0.206, 0.6686], ["O", 0.6324, 0.9378, 0.485], ["O", 0.3938, 0.824, 0.7244], ["O", 0.3945, 0.4041, 0.0502], ["O", 0.9959, 0.549, 0.8738], ["O", 0.9829, 0.9133, 0.3325], ["O", 0.9471, 0.9111, 0.0808], ["B", 0.0874, 0.9159, 0.3961], ["Hf", 0.3933, 0.1632, 0.8326], ["O", 0.2258, 0.5457, 0.2205], ["O", 0.5208, 0.4116, 0.3225], ["O", 0.046, 0.9116, 0.7025], ["O", 0.2081, 0.0449, 0.8371], ["O", 0.2779, 0.0787, 0.3292], ["Hf", 0.2568, 0.4089, 0.893], ["B", 0.4251, 0.9736, 0.0128], ["O", 0.4382, 0.0854, 0.0187], ["O", 0.0043, 0.7189, 0.6783], ["Hf", 0.7759, 0.247, 0.1457], ["O", 0.6693, 0.0943, 0.3695], ["O", 0.4867, 0.1638, 0.6908], ["O", 0.5707, 0.4374, 0.9142], ["O", 0.7896, 0.593, 0.6581], ["B", 0.5572, 0.4969, 0.8044], ["B", 0.0141, 0.4907, 0.9758], ["O", 0.3545, 0.4832, 0.5449], ["B", 0.7533, 0.264, 0.5871], ["O", 0.6093, 0.7603, 0.3956], ["O", 0.7656, 0.152, 0.5993], ["O", 0.4162, 0.6083, 0.1805], ["O", 0.2391, 0.2084, 0.162], ["O", 0.7632, 0.6197, 0.9227], ["O", 0.7209, 0.297, 0.9791], ["O", 0.7668, 0.3095, 0.3162], ["O", 0.6082, 0.4513, 0.7157], ["O", 0.5966, 0.2444, 0.1718], ["B", 0.7911, 0.4201, 0.3196], ["B", 0.3329, 0.5836, 0.2563], ["B", 0.6077, 0.3242, 0.9383], ["Hf", 0.8237, 0.9918, 0.3234], ["O", 0.8384, 0.3382, 0.6288], ["O", 0.8788, 0.733, 0.1237], ["B", 0.0233, 0.9784, 0.0348], ["Hf", 0.5713, 0.5642, 0.3051], ["O", 0.493, 0.5938, 0.8128], ["B", 0.4234, 0.5394, 0.4801], ["O", 0.1094, 0.4123, 0.9949], ["B", 0.2141, 0.9753, 0.9294], ["O", 0.3725, 0.2493, 0.5234], ["O", 0.4427, 0.8641, 0.4475], ["O", 0.3843, 0.596, 0.3714], ["B", 0.5125, 0.7827, 0.0163], ["Hf", 0.8656, 0.6528, 0.8026], ["O", 0.5209, 0.1185, 0.4906], ["B", 0.6916, 0.7682, 0.3105], ["O", 0.5165, 0.8946, 0.0368], ["O", 0.1168, 0.9954, 0.485], ["O", 0.4121, 0.7334, 0.9689], ["O", 0.2678, 0.242, 0.9495], ["O", 0.0379, 0.0854, 0.0476], ["O", 0.0687, 0.4266, 0.2347], ["O", 0.5457, 0.5534, 0.499], ["Hf", 0.132, 0.0403, 0.6579], ["O", 0.9037, 0.8161, 0.8088], ["O", 0.2085, 0.6544, 0.6675], ["O", 0.8245, 0.099, 0.1917], ["B", 0.9573, 0.7957, 0.0797], ["Hf", 0.5785, 0.2599, 0.3519], ["B", 0.5608, 0.8539, 0.445], ["O", 0.1025, 0.3862, 0.5183], ["O", 0.188, 0.8526, 0.3766], ["O", 0.3129, 0.9898, 0.6277], ["Hf", 0.4747, 0.561, 0.0167], ["O", 0.3618, 0.3381, 0.7724], ["O", 0.5207, 0.2478, 0.9328], ["O", 0.7118, 0.6685, 0.2632], ["O", 0.3071, 0.9406, 0.0054], ["Hf", 0.0252, 0.2967, 0.7]]}, "run_times": ["r²SCAN and HSE06 on the channel's crystal in our DFT code (4 atoms): 11 s on 16 vCPUs (Intel Xeon).", "melt, quench and vibrations of the glass with PET-MAD, 6 runs (116 atoms): 936 to 1,379 s each on 4 vCPUs (Intel Xeon).", "r²SCAN relaxation of the glass in our DFT code, 6 runs (116 atoms): 225 to 926 s each on 16 vCPUs (AMD EPYC).", "levels of the glass in our DFT code, once with HSE06 and twice with dielectric-dependent PBE0, 6 runs (116 atoms): 407 to 708 s each on 16 vCPUs (AMD EPYC, Intel Xeon).", "melt and quench of the insulator on the channel with PET-MAD, 10 runs (293 atoms): 593 to 2,355 s each on 16 vCPUs (AMD EPYC, Intel Xeon).", "r²SCAN relaxation of the stack in our DFT code, 10 runs (383 atoms): 440 to 1,163 s each on 16 vCPUs (AMD EPYC, Intel Xeon)."]}